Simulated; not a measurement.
{"formula": "Sr8Mn3N9", "space_group": "P2_1/c", "property": "electric field gradients and quadrupole couplings", "method": {"name": "r²SCAN", "program": "dft", "known_error": "In our tests on 74 crystals, none a known magnet or with a U, 83 quadrupole couplings lay typically 10% from the measured ones, but small ones can be far off, and in four salts with nearly degenerate d orbitals Fe's Mössbauer splittings were mostly 1.6 to 3 times too large."}, "notes": ["The gradients are for atoms at rest. Vzz is the tensor's principal value of largest size. A coupling is the size of eQVzz/h, for the isotope's tabulated quadrupole moment Q (Stone, IAEA, INDC(NDS)-0833, 2021). A site's number counts its element's sites in the structure's order.", "The gradients are those of the magnetic state, whose order, uneven filling of the orbitals or slight distortion can give a site a gradient or an asymmetry that the structure's symmetry forbids. Where it makes a site's atoms differ, the largest is given. An NQR line leaves out the hyperfine field of that order, which would split it.", "The remaining notes are on the crystal's structure and ground state.", "r²SCAN can choose the wrong magnetic order, or give one to a crystal that really has none."], "caution": "Some of these results are doubtful; see the notes after them.", "structure": {"cell": {"a": 7.545, "b": 10.633, "c": 18.863, "beta": 106.42}, "sites": [["Sr", "4e", 0.0116, 0.1202, 0.1463], ["Sr", "4e", 0.0725, 0.6216, 0.1431], ["Sr", "4e", 0.1921, 0.1288, 0.5507], ["Sr", "4e", 0.2171, 0.878, 0.0669], ["Sr", "4e", 0.2529, 0.6318, 0.7706], ["Sr", "4e", 0.274, 0.1262, 0.7805], ["Sr", "4e", 0.4778, 0.627, 0.4172], ["Sr", "4e", 0.4795, 0.1252, 0.4237], ["Mn", "4e", 0.2028, 0.1286, 0.9374], ["Mn", "4e", 0.2027, 0.6209, 0.9308], ["Mn", "4e", 0.4573, 0.6268, 0.2529], ["N", "4e", 0.0036, 0.6268, 0.8522], ["N", "4e", 0.0253, 0.1391, 0.8535], ["N", "4e", 0.1501, 0.1264, 0.0183], ["N", "4e", 0.1715, 0.6193, 0.0192], ["N", "4e", 0.256, 0.616, 0.2829], ["N", "4e", 0.3499, 0.0553, 0.197], ["N", "4e", 0.4254, 0.7297, 0.1831], ["N", "4e", 0.421, 0.1193, 0.9326], ["N", "4e", 0.4285, 0.6241, 0.9227]], "relaxed_in": "r²SCAN", "starting_structure": "a measured one from the Crystallography Open Database"}, "values": {"sites": {"Sr1": {"Vzz_1e21_V_per_m2": 10.8, "asymmetry": 0.63, "isotope": "87Sr", "quadrupole_coupling_size_MHz": 79.7, "highest_NQR_line_MHz": 12.8}, "Sr2": {"Vzz_1e21_V_per_m2": 6.98, "asymmetry": 0.41, "isotope": "87Sr", "quadrupole_coupling_size_MHz": 51.4, "highest_NQR_line_MHz": 8.46}, "Sr3": {"Vzz_1e21_V_per_m2": 7.93, "asymmetry": 0.75, "isotope": "87Sr", "quadrupole_coupling_size_MHz": 58.5, "highest_NQR_line_MHz": 9.28}, "Sr4": {"Vzz_1e21_V_per_m2": -5.82, "asymmetry": 0.47, "isotope": "87Sr", "quadrupole_coupling_size_MHz": 42.9, "highest_NQR_line_MHz": 7.02}, "Sr5": {"Vzz_1e21_V_per_m2": -6.07, "asymmetry": 0.09, "isotope": "87Sr", "quadrupole_coupling_size_MHz": 44.8, "highest_NQR_line_MHz": 7.46}, "Sr6": {"Vzz_1e21_V_per_m2": -5.99, "asymmetry": 0.68, "isotope": "87Sr", "quadrupole_coupling_size_MHz": 44.2, "highest_NQR_line_MHz": 7.09}, "Sr7": {"Vzz_1e21_V_per_m2": 8.8, "asymmetry": 0.99, "isotope": "87Sr", "quadrupole_coupling_size_MHz": 64.9, "highest_NQR_line_MHz": 9.91}, "Sr8": {"Vzz_1e21_V_per_m2": -6.18, "asymmetry": 0.29, "isotope": "87Sr", "quadrupole_coupling_size_MHz": 45.6, "highest_NQR_line_MHz": 7.54}, "Mn1": {"Vzz_1e21_V_per_m2": -6.57, "asymmetry": 0.4, "Vzz_axis": "towards a neighbouring N", "isotope": "55Mn", "quadrupole_coupling_size_MHz": 52.4, "highest_NQR_line_MHz": 15.3}, "Mn2": {"Vzz_1e21_V_per_m2": 1.41, "asymmetry": 0.09, "Vzz_axis": "towards a neighbouring N", "isotope": "55Mn", "quadrupole_coupling_size_MHz": 11.2, "highest_NQR_line_MHz": 3.37}, "Mn3": {"Vzz_1e21_V_per_m2": 4.28, "asymmetry": 0.47, "Vzz_axis": "at 87° to its shortest bond (to N)", "isotope": "55Mn", "quadrupole_coupling_size_MHz": 34.2, "highest_NQR_line_MHz": 9.86}, "N1": {"Vzz_1e21_V_per_m2": 0.94, "asymmetry": 0.36, "isotope": "14N", "quadrupole_coupling_size_MHz": 0.464, "highest_NQR_line_MHz": 0.389}, "N2": {"Vzz_1e21_V_per_m2": 0.93, "asymmetry": 0.6, "isotope": "14N", "quadrupole_coupling_size_MHz": 0.458, "highest_NQR_line_MHz": 0.413}, "N3": {"Vzz_1e21_V_per_m2": 4.01, "asymmetry": 0.29, "isotope": "14N", "quadrupole_coupling_size_MHz": 1.98, "highest_NQR_line_MHz": 1.63}, "N4": {"Vzz_1e21_V_per_m2": 1.18, "asymmetry": 0.46, "isotope": "14N", "quadrupole_coupling_size_MHz": 0.585, "highest_NQR_line_MHz": 0.507}, "N5": {"Vzz_1e21_V_per_m2": 1.16, "asymmetry": 0.46, "isotope": "14N", "quadrupole_coupling_size_MHz": 0.573, "highest_NQR_line_MHz": 0.495}, "N6": {"Vzz_1e21_V_per_m2": -4.35, "asymmetry": 0.92, "isotope": "14N", "quadrupole_coupling_size_MHz": 2.15, "highest_NQR_line_MHz": 2.1}, "N7": {"Vzz_1e21_V_per_m2": -3.43, "asymmetry": 0.97, "isotope": "14N", "quadrupole_coupling_size_MHz": 1.69, "highest_NQR_line_MHz": 1.68}, "N8": {"Vzz_1e21_V_per_m2": 3.39, "asymmetry": 0.38, "isotope": "14N", "quadrupole_coupling_size_MHz": 1.68, "highest_NQR_line_MHz": 1.42}, "N9": {"Vzz_1e21_V_per_m2": 1.09, "asymmetry": 0.32, "isotope": "14N", "quadrupole_coupling_size_MHz": 0.541, "highest_NQR_line_MHz": 0.449}}}, "ground_state": {"method": "r²SCAN", "program": "dft", "energy_above_hull_meV_per_atom": 4, "magnetic_order": "antiferromagnetic"}, "notes_on_the_results": {"notes": ["By Löwdin's projections, Mn1's d orbitals hold 5.54 electrons, and dxy + dx²−y² − (dxz + dyz)/2 − dz² is +0.08, with z along the axis of Vzz; Mn2's d orbitals hold 5.54 electrons, and dxy + dx²−y² − (dxz + dyz)/2 − dz² is +0.39, with z along the axis of Vzz; Mn3's d orbitals hold 5.54 electrons, and dxy + dx²−y² − (dxz + dyz)/2 − dz² is −0.59, with z along the axis of Vzz. These counts move charge from anions to cations, so they compare only between sites with like neighbours, and to about 0.03 electron. A positive imbalance makes Vzz more positive, but uneven p orbitals, which aren't counted, often outweigh it.", "Where the asymmetry is near 1, Vzz's sign and axis say little.", "The remaining notes are on the crystal's structure and ground state.", "Calculated moments can open a gap as narrow as this crystal's in one that is really a metal, as r²SCAN's do in TaSe₂, though a real gap may also be wider."]}, "run_times": {"this_property": ["r²SCAN single point with electric field gradients (160 atoms, 18 k-points, spin-polarised): 13 min on 32 vCPUs (AMD EPYC).", "r²SCAN single point (160 atoms, 18 k-points, spin-polarised): 14 min on 32 vCPUs (AMD EPYC).", "Together these used 14 vCPU-hours."]}}